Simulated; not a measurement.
{"property": "XPS core-level shifts at a defect", "host": "monoclinic HfO₂", "formula": "HfO2", "space_group": "P2_1/c", "defect": "Zr on a site of Hf next to an interstitial Cu", "symbol": "Zr_Hf–Cu_i(+1)", "charge": 1, "series": ["Core-level shifts of Zr in monoclinic HfO₂", "Core-level shifts of Cu in monoclinic HfO₂", "Core-level shifts of the host's atoms around a guest on a site of Hf next to an interstitial Cu in monoclinic HfO₂"], "method": "Every value is calculated by DFT, and not measured, in the plane-wave PAW program VASP 6.6.1. The cell has 144 sites, on a lattice from r²SCAN in our DFT code, with one mean-value k-point, a cutoff of 410 eV, a finer grid for the density than usual and the PAW files Cu, Hf_sv_GW, O and Zr_sv. The start is the lowest state of this charge in an earlier search of many sites, shapes and spins, in r²SCAN and HSE06. Its relaxation is in the meta-GGA r²SCAN, as a closed shell. That state's bonds, charges and core levels are used to choose at most three atoms, within 5.5 Å of the defect. On that structure, r²SCAN, the screened hybrid HSE06 and the GGA PBEsol give each one's binding energy as the difference of two total energies (ΔSCF), without and with a whole core hole. Its electron leaves the cell, the valence electrons relax, and the atoms and the other core electrons are held. The hole has no spin, and there is no spin–orbit coupling. Such an energy holds a constant of the PAW file, so only its shift is given, from a reference in the same supercell. Our own code aligns each cell with the perfect one by its far atoms' core levels, and takes out the potential of a charged defect's images, as Kumagai and Oba's point charges (Phys. Rev. B 89, 195205) in the crystal's calculated static permittivity. Bader charges are from critic2, with the smooth valence density summed in the whole density's basins, so they can differ from all-electron ones. The warm-ups start from neutral atoms' density, which in a charged cell draws a harmless warning from VASP's mixer (BRMIX).", "definitions": "A positive shift is to a higher binding energy. It's that between two peaks of one sample, with one Fermi level, in the limit of few defects. A defect that moves the Fermi level also moves all the peaks together, which isn't counted. A charged defect's own potential is counted, with no screening by free carriers or by a nearby defect of the other sign. The initial-state part is from the Kohn–Sham core level in the ground state, and the screening part is the rest, which is negative where the electrons screen the hole better than at the reference. The final state is the one that an SCF with a closed shell reached, and there are no satellites, widths or intensities. Few atoms lie beside a dilute defect, so a shift doesn't show that its peak could be seen. A small v is a vacancy.", "lab_check": "This method missed its lab check, whose mark was a mean miss of 25%. On 36 shifts of a host's atom with one or two known bonds changed, r²SCAN's mean miss was 0.63 eV, or 56% of the measured shifts' mean size (59% in HSE06 and 52% in PBEsol). Of the 34 that were measured at 0.3 eV or more, it gave 33 the right sign and 1 almost no shift, but it gave the smaller shift of Si–H in silicon the wrong sign. All are lines of O, C, Si, Ge or As, so no metal's line was checked, and none was measured at a lone defect in a bulk crystal. They are of the same bond at a surface, at an interface or in a film, where its strain, screening and charge differ. Our shift was too large in 13 of the 14 where our defect was charged (mostly O–H), and too small in 15 of the 22 where it was neutral. On 6 shifts between two forms of a guest, mostly in heavily doped or implanted samples, r²SCAN's mean miss was 2.55 eV (89%), with every sign right. Most of that miss is from two shifts in SiO₂ between forms of opposite charge, which it made about 2.5 times too large.", "known_error": "In our tests in r²SCAN, a cell about twice as large moved 35 shifts at 16 charged defects by a mean 0.02 eV (1.5% of their mean size) and at most 0.08, and 12 shifts at 6 neutral ones by a mean 0.04 eV (6%) and at most 0.15, at a deep defect in silicon. A cutoff of 600 eV with harder PAW files for the light elements moved 20 shifts by a mean 0.01 eV (0.7%). Like atoms' core levels in the perfect cells differ by up to 0.04 eV, and mostly by under 0.01, so a shift of under 0.1 eV means little. Searching 61 defects again, with three times the random moves, found a lower state at 7 of their 183 stable charges (4%).", "lines": [{"line": "Zr 3d", "atom": "Zr1", "which": "the defect's own Zr", "neighbours_in_r²SCAN": "7 O at 2.00 to 2.37 Å and 1 Cu at 2.70 Å", "Bader_charge_in_r²SCAN_e": 2.62, "against": "the line of Zr_Hf(0) in the same crystal", "shift_eV": {"HSE06": 0.17, "PBEsol": 0.14}, "agreement_between_methods": "The three methods agree on the sign. They span 0.04 eV, or 24% of their mean size.", "parts_in_r²SCAN_eV": {"initial_state": 0.21}, "alignment_and_images_included_in_r²SCAN_eV": 0.27, "reference_sites_in_r²SCAN": [{"neighbours": "7 O at 2.05 to 2.26 Å", "Bader_charge_e": 2.67}]}, {"line": "Cu 2p", "atom": "Cu2", "which": "the defect's own Cu", "neighbours_in_r²SCAN": "4 O at 1.91 to 2.44 Å, 2 Hf at 2.57 to 2.68 Å and 1 Zr at 2.70 Å", "Bader_charge_in_r²SCAN_e": 0.64, "against": "the line of Cu_Hf(-3) in the same crystal", "shift_eV": {"r²SCAN": 3.24, "HSE06": 3.32, "PBEsol": 3.12}, "agreement_between_methods": "The three methods agree on the sign. They span 0.20 eV, or 6% of their mean size.", "parts_in_r²SCAN_eV": {"initial_state": 3.61, "screening": -0.37}, "alignment_and_images_included_in_r²SCAN_eV": 0.93, "reference_sites_in_r²SCAN": [{"neighbours": "4 O at 1.96 to 2.48 Å", "Bader_charge_e": 0.78}]}, {"line": "O 1s", "atom": "O5", "which": "the O whose bonds the defect changes most, or one of several such, which is on or near a site of its own, 2.0 Å from the nearest part of the defect", "neighbours_in_r²SCAN": "1 Cu at 1.97 Å, 2 Hf at 2.14 to 2.16 Å and 1 Zr at 2.15 Å", "Bader_charge_in_r²SCAN_e": -1.3, "against": "the line of O on the same kind of site in the perfect crystal", "shift_eV": {"r²SCAN": 0.59, "HSE06": 0.59, "PBEsol": 0.61}, "shift_from_the_mean_line_of_all_its_sites_eV": {"r²SCAN": 0.34, "HSE06": 0.33, "PBEsol": 0.37}, "agreement_between_methods": "The three methods agree on the sign. They span 0.02 eV, or 3% of their mean size.", "parts_in_r²SCAN_eV": {"initial_state": 0.78, "screening": -0.19}, "alignment_and_images_included_in_r²SCAN_eV": 0.28, "reference_sites_in_r²SCAN": [{"share": 0.5, "neighbours": "4 Hf at 2.14 to 2.25 Å", "Bader_charge_e": -1.36, "shift_from_the_mean_eV": 0.24}, {"is_this_atom's": true, "share": 0.5, "neighbours": "3 Hf at 2.04 to 2.14 Å", "Bader_charge_e": -1.3, "shift_from_the_mean_eV": -0.24}]}], "structure_in_r²SCAN": {"shape": "One Zr lies on a 7-fold site of Hf, with 7 O at 2.00 to 2.37 Å and 1 Cu at 2.70 Å. One Cu lies between the sites, with 4 O at 1.91 to 2.44 Å, 2 Hf at 2.57 to 2.68 Å and 1 Zr at 2.70 Å. Those two atoms are 2.70 Å apart.", "largest_force_eV_per_Å": 0.03, "triplet_above_the_closed_shell_at_this_structure_and_k_point_eV": 3.69, "nearest_and_most_shifted_atoms": {"columns": "atom, x, y and z (Å from the defect's middle), Bader charge (e), and initial-state shift (eV; Cu 2p, Hf 4f, O 1s and Zr 3d) from its own site in the perfect crystal, or for one of the defect's own atoms from its reference", "rows": ["Zr1 -0.274 -1.297 -0.254 +2.62 +0.21", "Cu2 0.274 1.297 0.255 +0.64 +3.61", "O3 0.997 2.578 -0.958 -1.28 +0.93", "O4 -1.324 0.421 1.000 -1.34 +0.77", "O5 1.548 -0.184 -0.012 -1.30 +0.78", "O6 0.907 -2.755 -0.939 -1.28 +0.34", "O7 -1.853 -2.309 0.767 -1.35 +0.28", "O8 0.480 -1.837 1.670 -1.30 +0.26", "O9 -0.908 0.281 -1.624 -1.37 +0.34", "O10 -1.412 -2.251 -1.865 -1.35 +0.27", "O11 0.457 3.346 1.695 -1.30 +0.31", "O12 0.992 0.767 2.654 -1.31 +0.28", "Hf13 -0.770 1.898 2.527 +2.60 +0.13", "Hf14 2.772 1.422 -0.706 +2.62 +0.31", "O15 -1.897 2.926 0.803 -1.36 +0.15", "Hf16 -0.306 4.052 -0.191 +2.65 +0.28", "Hf17 2.209 -0.758 1.968 +2.66 +0.30"]}, "references": {"Cu_Hf(-3)": "One Cu lies 0.73 Å from a 7-fold site of Hf, with 4 O at 1.96 to 2.48 Å.", "Zr_Hf(0)": "One Zr lies on a 7-fold site of Hf, with 7 O at 2.05 to 2.26 Å."}, "primitive_cell_Å": ["5.1136 0.0000 -0.0068", "0.0000 5.1816 0.0000", "-0.8647 0.0000 5.2237"], "supercell_matrix": [[-1, 2, -1], [1, 2, 1], [2, -1, -1]], "nearest_image_Å": 12.4}, "run_times": ["r²SCAN relaxation in VASP, with core levels and a triplet's single point, 3 runs (144 to 145 atoms): 534 to 3,014 s each on 16 vCPUs (AMD EPYC, Intel Xeon).", "r²SCAN relaxation of the perfect cell in VASP, with core levels (144 atoms): 401 s on 16 vCPUs (AMD EPYC).", "r²SCAN single point in VASP, and its Bader charges in critic2, 4 runs (144 to 145 atoms): 386 to 663 s each on 16 vCPUs (AMD EPYC, Intel Xeon).", "r²SCAN single points without a core hole and with each, in VASP, from a semilocal warm-up, 4 runs (144 to 145 atoms): 464 to 1,100 s each on 16 vCPUs (AMD EPYC, Intel Xeon).", "HSE06 single point without a core hole, in VASP, from a semilocal warm-up, 4 runs (144 to 145 atoms): 1,418 to 2,225 s each on 16 vCPUs (AMD EPYC).", "HSE06 single point with a core hole, in VASP, from a semilocal warm-up, 7 runs (144 to 145 atoms): 1,078 to 2,411 s each on 16 vCPUs (AMD EPYC, Intel Xeon).", "PBEsol single points without a core hole and with each, in VASP, from a semilocal warm-up, 4 runs (144 to 145 atoms): 275 to 1,014 s each on 16 vCPUs (AMD EPYC, Intel Xeon).", "PBEsol single point without a core hole, in VASP, from a semilocal warm-up (144 atoms): 178 s on 16 vCPUs (AMD EPYC)."]}